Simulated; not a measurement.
{"formula": "Ba3Er2P4S16", "space_group": "Pbcn", "property": "the gap in a hybrid whose share of exact exchange follows the crystal's screening", "method": {"name": "a dielectric-dependent hybrid, starting from the crystal as relaxed in r²SCAN", "program": "dft", "run_in": "DD-r²SCANH", "in_general": "DD-r²SCANH is r²SCAN with a share 1/ε∞ of exact exchange at every range. Elements beyond Ni bring spin–orbit coupling, except beside some lanthanides. Zero-point motion, narrowing wide gaps by up to 1 eV, is omitted. Allowing for both, over 39 solids (Riemelmoser et al., 2026, Nat. Commun. 17, 8323) its mean error was 0.1 eV for gaps under 4.5 eV and 0.4 above. HSE06 rivals it only below 2 eV. The DFT code gives the permittivity and the levels, and our own scripts find the band edges among them.", "caveats": ["This hybrid has no fitted number, but its authors chose r²SCAN as its base by agreement with measured band gaps, and this crystal may have been among those compared.", "Our PAW files hold the 4f electrons of Er in the core, as those of a trivalent ion, so its 4f moments and levels are left out unless a method treats that shell by name."]}, "notes": ["The DFT code calculated the crystal as relaxed in r²SCAN, with no atom moved, in the dielectric-dependent hybrid DD-r²SCANH, which here is r²SCAN with 21.1% exact exchange at every range.", "The 4f electrons of Er are held in the core, so this is the gap between the other bands, and any 4f level inside it is missed. The hybrid's stated error wasn't measured on such crystals.", "The DFT code can't include spin–orbit coupling with that core."], "values": {"band_gap_by_DD-r²SCANH_in_eV": 4.1, "excess_of_the_least_direct_gap_over_the_band_gap_by_DD-r²SCANH_in_eV": 0.02, "electronic_permittivity_by_r²SCAN": 4.74}, "structure": {"cell": {"a": 19.251, "b": 10.324, "c": 12.657}, "sites": [["Ba", "4c", 0, 0.117, 0.25], ["Ba", "8d", 0.2269, 0.2103, 0.6086], ["Er", "8d", 0.0731, 0.3721, 0.8874], ["P", "8d", 0.102, 0.495, 0.14], ["P", "8d", 0.131, 0.0643, 0.9514], ["S", "8d", 0.0159, 0.3881, 0.0984], ["S", "8d", 0.0321, 0.1217, 0.9152], ["S", "8d", 0.068, 0.3209, 0.6706], ["S", "8d", 0.1472, 0.0709, 0.1125], ["S", "8d", 0.1499, 0.1138, 0.3938], ["S", "8d", 0.1512, 0.4339, 0.2701], ["S", "8d", 0.1666, 0.4955, 0.5138], ["S", "8d", 0.191, 0.2106, 0.8854]], "relaxed_in": "r²SCAN", "starting_structure": "a measured one from the Crystallography Open Database"}, "notes_on_the_results": {"notes": ["That share is the inverse of the electronic permittivity, which by perturbation theory in r²SCAN is 4.74, the mean of the principal values 4.58, 4.74 and 4.90.", "Band gap in DD-r²SCANH, without spin–orbit coupling: 4.10 eV, indirect, from Γ to a point near k = (0.04, 0.21, 0.22). At their nearest, the two edges' k-points lie 0.17 Å⁻¹ apart. The least direct gap is 4.12 eV, at a point near k = (0, 0, 0.17). Here k is in the reciprocal axes of the conventional cell."]}, "run_times": {"this_calculation": ["r²SCAN DFPT permittivity and Born charges with their ground state (100 atoms, 8 k-points, 48-point k-mesh for the field's response in a reduced basis): 28 min on 32 vCPUs (AMD EPYC).", "r²SCAN-based global hybrid single point with band energies (100 atoms, 2 k-points, bands at 2 k-points): 65 min on 32 vCPUs (AMD EPYC).", "Together these used 50 vCPU-hours."]}}